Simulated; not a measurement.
{"film": "amorphous In–Zn oxide (In:Zn = 2:1)", "defect": "one added H", "method": "Plane-wave PAW DFT in VASP 6.6.1, with the potentials In_d, Ga_d_GW, Zn, O and H, at 450 eV, in a periodic amorphous cell of about 72 metal atoms, made self-consistent at the one k-point (¼, ¼, ¼). Each run begins with a rough one in PBEsol, which in a charged cell gives a BRMIX warning, as it starts from neutral atoms. Every run is a single point at a structure that r²SCAN relaxed in our DFT code, in a cell that a learned potential had quenched. A defect's structure is a minimum from a search about one site. It needn't be the lowest there, nor its charge the stable one. The cell has one defect for about 100 O, and a uniform background cancels any charge. Its O are matched to the perfect film's by the least movement, which also names any vacant site, and a distance from the defect is from the nearest of that site and its H. r²SCAN and LAK are meta-GGAs, and HSE06 is a screened hybrid. A quadrupole coupling, as NMR sees it, is C_Q = eQV_zz/h, where V_zz is the largest principal value in size of the electric field gradient at the nucleus, with the atoms at rest and no spin. η is that tensor's asymmetry, from 0 to 1, and near 1 the sign of C_Q means little. Q is 2.85783 for ²H, −25.58 for ¹⁷O, 772 for ¹¹⁵In, 107 for ⁷¹Ga and 122 for ⁶⁷Zn, in mb (Pyykkö, Mol. Phys. 116, 1328, 2018), the last good to 8%. The cores are frozen, so their polarisation is left out. The atoms described are any H, any hydroxyl's O, the nearest metal to any H on metal and, where electrons are trapped, the nearby metal or pair of metals whose spheres gain most s electrons in r²SCAN. Beside an H, those must also match the metals that hold the electrons in our DFT code. If that leaves no O or no metal, the most changed one is added, which is that within 4 Å whose 1s level the defect moves most, up or down. In, Ga and Zn count as bonded to O within 2.65, 2.35 and 2.5 Å, and to H within 2.45, 2.2 and 2.25, and H to O within 1.3.", "film's_making": "The film is modelled by 8 cubic, periodic and stoichiometric cells of 168 atoms, with no surface and no hydrogen of their own. A learned potential cooled each from a melt, at 30 K/ps from 1,900 to 700 K, at no pressure. Most compositions were cooled more slowly, but those like this one then tend to crystallise. r²SCAN relaxed the cells to zero pressure, though a cube keeps a shear stress of about 1 GPa, and aged them: it put a vacancy (neutral, and +2) or a proton at each O, or a hydride beside each metal atom, relaxed, undid that and relaxed again, and kept any form that was over 0.04 eV lower with no O–O or metal–metal bond. A wider search can still find lower ones. A sputtered or ALD film isn't made so, and its structure may differ.", "known_errors": "Against PySCF's r²SCAN with all electrons in 11 small molecules, the gradients at In, Ga and Zn were on average 10 to 12% too small with the usual potentials, and 2 to 4% with semicore ones, which free the next s and p shells. With either they were about 4% too small at O, and 3% too large at H. In four cells of amorphous InGaZnO₄, semicore potentials raised In's by 10%, Ga's by 9% and Zn's by 4%. No value here is corrected for that. In five defects' cells with the usual potentials, a cutoff of 600 eV or four k-points moved an element's in r²SCAN by under 1% on average. No larger cell was tried, and no second code has repeated a film.", "lab_check": "Against seven measured couplings of Zn, Ga and O in crystalline oxides and hydroxides, r²SCAN's median miss was 20%, which misses our bar of 15%, LAK's 20% and HSE06's 18%. r²SCAN's were 20 to 26% too small at three Ga, 43% at the one Zn, and up to 17% too large at three O. With semicore potentials, which we tried afterwards, its median miss was 18%. We found none at In or H, or in a film.", "series": "Quadrupole couplings: added H atoms in amorphous In–Zn oxide (In:Zn = 2:1)", "cell": {"name": "cell 6, site 158", "atoms_with_no_defect": "In48 Zn24 O96", "side_Å": 13.01, "film's_density_g/cm³": 6.48}, "charge": "+1", "hydrogen_is": "a hydroxyl", "atoms_within_4_Å_of_the_defect_or_described_below,_by_their_numbers_in_this_cell,_xyz_in_Å": "H 168: 0.00 0.00 0.00; O 134: -0.49 -0.82 -0.19; Zn 55: 1.25 -1.82 -0.81; O 94: 2.47 -0.30 -0.72; O 118: -2.00 1.46 -0.78; O 158: 1.41 -0.67 2.11; In 29: -1.93 -0.26 -1.97; In 1: -0.24 -2.00 1.92; In 8: -2.71 0.32 0.86; O 78: 0.67 2.68 0.76; In 27: -0.56 2.97 -0.95; O 128: -2.14 -1.14 2.18; O 82: -0.31 0.07 -3.29; Zn 54: -0.24 2.27 2.46; O 127: 1.26 2.56 -1.87; O 131: 0.86 -3.25 0.61; In 11: 3.29 -0.50 1.25; O 115: -2.12 1.54 2.57; In 22: 2.70 2.53 -0.19; O 156: 1.22 -2.92 -2.36; O 145: -1.95 -2.20 -2.64", "nuclei": [{"nucleus": "²H of atom 168", "is": "a hydroxyl's H", "neighbours_(and_how_many_O_each_metal_has)": "nearest O at 0.972 and 2.59 Å; its O has Zn at 2.11 Å (4 O), In at 2.35 Å (6 O), In at 2.44 Å (6 O)", "C_Q_MHz": {"r²SCAN": 0.288, "LAK": 0.288, "HSE06": 0.29}, "η": {"r²SCAN": 0.02, "LAK": 0.02, "HSE06": 0.02}}, {"nucleus": "¹⁷O of atom 134", "is": "a hydroxyl's O", "neighbours_(and_how_many_O_each_metal_has)": "Zn at 2.11 Å (4 O), In at 2.35 Å (6 O), In at 2.44 Å (6 O); H at 0.972 Å", "from_the_defect_Å": 0.97, "in_the_perfect_film": "Zn at 2.02 Å (4 O), In at 2.20 Å (6 O), In at 2.20 Å (5 O), In at 2.34 Å (6 O)", "moved_from_there_Å": 0.32, "in_the_perfect_film_in_r²SCAN": {"C_Q_MHz": 4.97, "η": 0.29}, "C_Q_MHz": {"r²SCAN": -6.18, "LAK": -6.58, "HSE06": -6.11}, "η": {"r²SCAN": 0.22, "LAK": 0.18, "HSE06": 0.24}}, {"nucleus": "¹¹⁵In of atom 29", "is": "the most changed metal within 4 Å", "neighbours": "O at 2.06, 2.09, 2.11, 2.20, 2.35 and 2.35 Å; nearest metal In at 2.99 Å", "from_the_defect_Å": 2.77, "in_the_perfect_film": "O at 2.07, 2.11, 2.12, 2.20, 2.25 and 2.35 Å; nearest metal In at 2.89 Å", "moved_from_there_Å": 0.08, "in_the_perfect_film_in_r²SCAN": {"C_Q_MHz": -190, "η": 0.55}, "C_Q_MHz": {"r²SCAN": -231, "LAK": -232, "HSE06": -243}, "η": {"r²SCAN": 0.4, "LAK": 0.41, "HSE06": 0.41}}], "other_atoms_within_4_Å": {"columns": "the atom (and its neighbours), its distance from the defect in Å, C_Q in MHz in the perfect film in r²SCAN, the same here in r²SCAN, LAK and HSE06, and η here in r²SCAN", "rows": ["Zn 55 (4 O) 2.36 27.6 26.0 26.6 26.5 0.65", "O 94 (In2Zn) 2.59 2.89 2.80 2.55 2.94 0.83", "O 118 (In3Zn) 2.59 3.24 3.62 3.37 3.85 0.69", "O 158 (In3) 2.62 4.90 4.04 3.64 4.35 0.64", "In 1 (6 O, was 5 O) 2.79 -219 199 200 208 0.86", "In 8 (5 O, was 6 O) 2.86 -243 -269 -267 -284 0.72", "O 78 (In2Zn2) 2.87 1.88 -1.75 -1.65 1.88 0.99", "In 27 (5 O) 3.17 -206 202 -200 214 0.99", "O 128 (In3Zn) 3.26 -2.67 -3.23 -3.03 -3.41 0.78", "O 82 (In4) 3.31 -2.15 -1.92 -1.73 -2.08 0.92", "Zn 54 (4 O) 3.36 -15.8 -15.5 -15.7 -16.2 0.31", "O 127 (In4) 3.41 1.74 1.68 1.55 1.73 0.61", "O 131 (In2Zn2) 3.42 -2.40 -2.05 -1.92 -2.17 0.82", "In 11 (5 O) 3.55 133 112 110 118 0.39", "O 115 (In3Zn) 3.67 2.32 2.25 2.12 2.30 0.88", "In 22 (6 O) 3.71 219 202 200 211 0.22", "O 156 (InZn3) 3.95 -2.25 -1.61 -1.54 -1.61 0.81", "O 145 (In4) 3.95 -2.65 -2.84 -2.57 -3.05 0.62"]}, "run_times": ["r²SCAN ground state, with core levels and field gradients, in VASP, 2 runs (168 to 169 atoms): 519 to 589 s each on 16 vCPUs (Intel Xeon).", "LAK ground state, with core levels and field gradients, in VASP (169 atoms): 681 s on 16 vCPUs (Intel Xeon).", "HSE06 ground state, with core levels and field gradients, in VASP (169 atoms): 2,523 s on 16 vCPUs (AMD EPYC)."]}